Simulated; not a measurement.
{"formula": "HfTi2NiPd3As4", "space_group": "Pm", "property": "band gap", "method": {"name": "HSE06, without phonons or spin–orbit coupling, but for the values that name the coupling", "program": "dft", "known_error": "In our tests HSE06 closed several narrow gaps, of up to 0.3 eV, and an optical one of 0.75 eV. A zero can also be false where the real crystal has a lower symmetry."}, "structure": {"cell": {"a": 6.501, "b": 3.807, "c": 7.391, "beta": 90.13}, "sites": [["Hf", "1a", 0, 0, 0], ["Ti", "1a", 0.4899, 0, 0.1383], ["Ti", "1b", 0.5658, 0.5, 0.5157], ["Ni", "1a", 0.4077, 0, 0.7663], ["Pd", "1a", 0.9045, 0, 0.3833], ["Pd", "1b", 0.195, 0.5, 0.2552], ["Pd", "1b", 0.6599, 0.5, 0.8865], ["As", "1a", 0.3006, 0, 0.4614], ["As", "1a", 0.7918, 0, 0.6956], ["As", "1b", 0.2712, 0.5, 0.9138], ["As", "1b", 0.7658, 0.5, 0.2055]], "relaxed_in": "r²SCAN", "starting_structure": "a calculated one from the Open Quantum Materials Database"}, "values": {"band_gap_eV": 0.0, "band_gap_with_spin_orbit_eV": 0.0}, "ground_state": {"method": "r²SCAN", "program": "dft", "energy_above_hull_meV_per_atom": 41, "band_gap_eV": 0.0, "band_gap_with_spin_orbit_eV": 0.0, "magnetic_order": "none"}, "notes_on_the_results": {"notes": ["The valence and conduction bands overlap, by at least 0.26 eV.", "When HSE06 is made self-consistent with spin–orbit coupling, any gap is still under 0.05 eV."]}, "run_times": {"this_property": ["HSE06 single point with band energies (11 atoms, 105 k-points, bands at 15 k-points): 43 s on 16 vCPUs (AMD EPYC).", "HSE06+SOC single point with band energies (11 atoms, 105 k-points, bands at 4 k-points): 5.1 min on 32 vCPUs (AMD EPYC).", "Together these used 2.9 vCPU-hours."]}}